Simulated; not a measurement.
{"formula": "K4Ac3PuS8", "space_group": "R-3m", "property": "band gap", "method": {"name": "HSE06, without phonons or spin–orbit coupling", "program": "dft", "known_error": "We have no test on such magnets, and in our tests on four magnetic dioxides of actinides HSE06 missed the measured gap by 0.3 eV on average."}, "notes": ["Whether the gap is direct is left open, since the calculated cell is nearly 4 copies of a smaller one, whose bands it folds together.", "Spin–orbit coupling, which is left out, splits a partly filled f shell, and may change this gap markedly.", "The remaining notes are on the crystal's structure and ground state.", "A partly filled 5f shell has several states in r²SCAN, and a calculation can end in one that is up to 0.1 eV per atom above the lowest, with another gap and another ranking of the magnetic orders.", "r²SCAN puts the filled 5f levels of plutonium too high and the empty ones too low, so the real gap may be much wider than r²SCAN's.", "r²SCAN+rVV10 can choose the wrong magnetic order, or give one to a crystal that really has none."], "caution": "The crystal's structure or ground state is in some doubt; see the notes after the results.", "values": {"band_gap_eV": 2.84, "gap_type": null, "least_direct_gap_eV": null, "band_gap_with_spin_orbit_eV": null}, "structure": {"cell": {"a": 8.691, "c": 21.826}, "sites": [["K", "3a", 0, 0, 0], ["K", "9e", 0.5, 0, 0], ["Ac", "9d", 0.5, 0, 0.5], ["Pu", "3b", 0, 0, 0.5], ["S", "6c", 0, 0, 0.2404], ["S", "18h", 0.1603, 0.8397, 0.5711]], "relaxed_in": "r²SCAN+rVV10", "starting_structure": "a calculated one from the Alexandria database"}, "ground_state": {"method": "r²SCAN+rVV10", "program": "dft", "energy_above_hull_meV_per_atom": 11, "band_gap_eV": 0.98, "band_gap_with_spin_orbit_eV": 0.85, "magnetic_order": "ferromagnetic", "kind_of_order_is_decided_in_this_method": false}, "notes_on_the_results": {"notes": ["HSE06 with spin–orbit coupling isn't set up here for magnets. The change that the coupling makes in r²SCAN+rVV10 would leave a gap of 2.71 eV, but what it does to this partly filled shell there needn't hold in HSE06.", "The remaining notes are on the crystal's structure and ground state.", "The ground state's moments on plutonium are the spins alone, without the orbital moments that spin–orbit coupling brings. The real moments on plutonium, and their order, may be quite different, or they may vanish.", "The magnetic order is undecided, since the lowest states are too close to rank with confidence."]}, "run_times": {"this_property": ["HSE06 single point with band energies, 2 runs (16 atoms, 16 k-points, bands at 4 k-points, spin-polarised): 7.0 to 7.5 min each on 32 vCPUs (Intel Xeon).", "PBEsol+U single point, 2 runs (16 atoms, 9 k-points, spin-polarised): 29 to 56 s each on 4 vCPUs (Intel Xeon).", "PBEsol+U search for the lowest filling of the orbitals (16 atoms, 9 k-points, spin-polarised, light settings): 2.0 min on 4 vCPUs (Intel Xeon).", "Together these used 8.0 vCPU-hours."]}}